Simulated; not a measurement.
{"what": "Modifying a surface, as before an etch: added HCl, on hydroxylated bixbyite In₂O₃(111), with 3.4 bridging OH per nm²", "coverage": "6 HCl molecules in the cell, which is 3.4 per nm², or 6 for each (1×1) cell of the unreconstructed face", "series": "The coverage changes, through 1, 2, 4, 6 and 8 in the cell.", "method": "Plane-wave PAW DFT in our DFT code, with a smooth cutoff centred on 570 eV, a Γ-centred 2×2 mesh, a dipole correction, and Gaussian smearing of 0.02 eV, extrapolated to zero. Slabs and gases were relaxed in r²SCAN+rVV10. RPBE, rev-vdW-DF2 and HSE06 are single points on the r²SCAN+rVV10 structures and lattice, and of those only rev-vdW-DF2 has dispersion. The cell keeps the untreated lattice, so a modified layer can be strained. Energies have no zero-point, thermal or spin–orbit terms, and none is a barrier. Each slab's energy had a search for lower electronic states, spin-polarised ones included (a lighter one in HSE06). Each gas is the lowest of a few shapes, in each functional's own lowest spin, which needn't be the measured ground state.", "starting_surface": "In₄₈H₁₂O₇₈, over 177.7 Å². The slab was cut from the bulk crystal, with 3 trilayers, of which the lowest is held. Water was split on it, at places that were sought with the learned potential PET-MAD and ranked in r²SCAN+rVV10. Its back has the same ending, which is held too.", "search": "Basin hopping with short anneals, on the learned potentials PET-MAD-XS and PET-MAD-S (1.6), which have no spin, tried 9,540 structures, with the added atoms on the surface, in its bonds and beneath it. From the lowest, 400 more were tried on another learned potential. The lowest structures with other added elements were also tried here, first on a learned potential. The surface's own atoms could move, but none was added or lost. A structure didn't count if a molecule had come off (but for a hydride that hydrogen bonds hold), if two like added atoms had bonded, if one lay among the held atoms, or if it stood over 6 Å above the starting top. DFT calculated 21 of them and relaxed 20, with PET-MAD-S choosing the optimiser's steps. The lowest in this cell needn't be the real surface's form, nor one that it can reach.", "known_errors": "This surface's values haven't been checked against measurements. On elemental metals, r²SCAN+rVV10 overbound 14 measured adatoms by a mean 12% of their bonds (0.41 eV), and RPBE erred by 5%. Against nine measured enthalpies of reactions among main-group gases, the bare electronic energies were off by a mean 2% (0.16 eV) in r²SCAN+rVV10, 8% in RPBE, 5% in rev-vdW-DF2 and 2% in HSE06. Against four of tungsten's fluorides, which also lack spin–orbit coupling, r²SCAN+rVV10 overbound by a mean 7% (0.9 eV). Removal energies haven't been checked against measurements, and aren't etch rates. They can jump by several eV between coverages, with how well the hole heals. Of about 1,600 whose remaining atoms another calculation also reached, a fifth were over 10% lower with the rest in its lowest known form. RPBE's removal energies can be far below the others'. In one test each on Si, TiN and HfO₂, relaxing the slabs in RPBE at its own volume raised them by 1, 5 and 19% (up to 0.65 eV), which closed under a fifth of that difference. A second search, twice as hard and from another seed, ended over 0.05 eV a cell above or below the first in 3 of 78 plain overlayers, and in 33 of 76 rebuilt layers. Those 33 differed by a median 3% of the mean reaction energy (0.04 eV), and four by over 10%. On the same structures and one k-point, VASP differed from our DFT code by a mean 0.7% in both 173 reaction energies (0.01 eV) and 100 removal energies (0.03 eV). Lower structures can still have been missed. A rebuilt layer's shift of levels depends on the structure that its search ended in, which all the methods share. In 76 such layers a second search moved it by a mean 22% (0.24 eV) in r²SCAN+rVV10, and by up to 2 eV, with a change of sign. It moved 78 plain overlayers' shifts by a mean 4%, and seven of those by 0.05 to 0.5 eV.", "lowest_structure_in_r²SCAN+rVV10": "Back bonds broken in the cell: 4 (4 of them to the starting surface's bridging OH, NHₓ or F). Added atoms that lie beneath a neighbour, other than H on N, O or a halogen: 0. Still whole: 0 of the 6 HCl. New bonds among the surface's own atoms: 1 In–O. Formed, and still on the surface: 3 H₂O (3 bonded to an atom of the surface).", "reaction_energies_eV (negative is downhill)": [{"reaction": "HCl(g) → HCl(surface, split or whole)", "mean_from_the_starting_surface": {"r²SCAN+rVV10": -1.75, "RPBE": -0.94, "rev-vdW-DF2": -1.48, "HSE06": -1.48}, "methods_on_its_sign": "they agree", "mean_from_4_to_6_in_the_cell": {"r²SCAN+rVV10": -1.38, "RPBE": -0.69, "rev-vdW-DF2": -1.16, "HSE06": -1.14}}], "taking_off_an_atom": {"about": "The energy to take one atom of the surface into the gas, alone or with ligands from within 5 Å. PET-MAD-S ranked up to 12 unlike atoms that have enough within that reach, mostly with only their own and the nearest others, and DFT relaxed what the easiest of those left behind. That had no further search, so each value is an upper bound on its reaction's energy in this cell. A lone atom was taken from a modified site. Bonds and moves are net changes, since a like atom can drop into the hole. Only these products were tried.", "from_this_surface": [{"leaves_as": "InCl₃(g)", "its_unpaired_electrons_in_r²SCAN+rVV10": 0, "energy_eV": {"r²SCAN+rVV10": 4.37, "RPBE": 1.39, "rev-vdW-DF2": 3.47, "HSE06": 2.95}, "methods_on_the_sign": "they agree", "bonds_cut": {"In–O": 5, "In–Cl": 2}, "net_bonds_gained_by_the_rest": {"In–Cl": -1}, "its_ligands": "It had 1 of its 3 ligands, and took 2 from other atoms.", "atoms_tried": 7, "largest_move_of_the_rest_Å": 2.37}, {"leaves_as": "H₂O(g)", "its_unpaired_electrons_in_r²SCAN+rVV10": 0, "energy_eV": {"r²SCAN+rVV10": 0.9, "RPBE": 0.31, "rev-vdW-DF2": 0.74, "HSE06": 0.69}, "methods_on_the_sign": "they agree", "bonds_cut": {"In–O": 1}, "net_bonds_gained_by_the_rest": {"In–Cl": 1}, "its_ligands": "It had 2 of its 2 ligands already.", "atoms_tried": 12, "largest_move_of_the_rest_Å": 1.49}]}, "the_modified_layer": {"about": "All in r²SCAN+rVV10, as means over each group. For the surface's own atoms, two numbers are the values before and after the modification. Bonds are judged by distance. A back bond joins two of the starting surface's atoms, other than H and terminal groups, and counts as broken once it's 25% longer or another atom has gone into it. ICOHP (more negative for a stronger covalent bond, and not a bond energy) and the bond order ICOBI come from our DFT code's own, still provisional projection, and compare only between bonds of the same elements. Bader's charges are left out where their basins are in doubt. Löwdin's depend on the projection, and show only trends.", "added_atoms": [{"atoms": "4 Cl, bonded to 1 In", "height_over_those_Å": 2.45, "Bader_charge_e": -0.67, "Löwdin_charge_e": -0.4, "Cl–In": {"length_Å": 2.516, "range_Å": [2.48, 2.55], "ICOHP_eV": -4.19, "ICOBI": 0.56}}, {"atoms": "2 Cl, bonded to 2 In", "height_over_those_Å": 1.93, "Bader_charge_e": -0.67, "Löwdin_charge_e": -0.31, "Cl–In": {"length_Å": 2.681, "range_Å": [2.63, 2.71], "ICOHP_eV": -2.85, "ICOBI": 0.39}}, {"atoms": "6 H, bonded to 1 O", "height_over_those_Å": 0.65, "Bader_charge_e": 0.61, "Löwdin_charge_e": 0.4, "H–O": {"length_Å": 0.977, "ICOHP_eV": -9.02, "ICOBI": 0.76}}], "lowest_and_highest_added_atom_over_the_starting_top_Å": [-0.78, 0.47], "mean_distance_to_the_nearest_like_added_atom_Å": {"Cl": 3.77, "H": 3.33}, "the_surface's_atoms": [{"atoms": "8 In, bonded to 1 Cl of the added atoms", "rise_Å": 0.05, "Bader_charge_e": [1.93, 1.93], "change_of_Löwdin_charge_e": -0.07, "back_bonds_an_atom": {"before": 5.5, "kept": 5.0, "broken": 0.5}, "kept_back_bonds": {"to": "O", "length_Å": [2.182, 2.189], "ICOHP_eV": [-3.6, -3.42], "ICOBI": [0.447, 0.409]}}, {"atoms": "6 O, bonded to 1 H of the added atoms", "rise_Å": 0.38, "Bader_charge_e": [-1.26, -1.25], "change_of_Löwdin_charge_e": 0.11, "back_bonds_an_atom": {"before": 2.5, "kept": 1.8, "broken": 0.7, "new": {"In": 0.2}}, "kept_back_bonds": {"to": "In", "length_Å": [2.178, 2.258], "ICOHP_eV": [-3.93, -2.85], "ICOBI": [0.51, 0.334]}}], "broken_back_bonds_in_the_cell": 4}, "levels_eV": {"about": "The edges are the highest filled and lowest empty levels on the mesh, from the vacuum over the top face. The whole slab's are often states of its untreated back, so the upper half's take only levels with a third or more of their weight above about the starting slab's middle, and can jump by 1 eV or more as a level crosses that share. They are a thin slab's, which may be surface states, and aren't the bulk's ionisation energy or electron affinity.", "edges": {"r²SCAN+rVV10": {"before": {"whole_slab": [-5.77, -4.0], "upper_half": [-5.77, -4.0]}, "after": {"whole_slab": [-7.3, -5.37], "upper_half": [-7.3, -5.37]}}, "HSE06": {"before": {"whole_slab": [-6.43, -3.7], "upper_half": [-6.43, -3.7]}, "after": {"whole_slab": [-8.04, -5.13], "upper_half": [-8.04, -5.13]}}}, "rise_of_the_vacuum_level_over_the_held_atoms'_potential": {"r²SCAN+rVV10": 1.56, "RPBE": 1.53, "rev-vdW-DF2": 1.45, "HSE06": 1.63}}, "other_structures": {"others_that_r²SCAN+rVV10_relaxed_to_within_0.01_to_0.2_eV_a_cell": 6, "some_with_other_sites_or_bonds (which needn't be the next lowest)": [{"r²SCAN+rVV10_energy_above_this_one_eV_a_cell": 0.14, "added_atoms": "6 Cl bonded to 1 In; 6 H bonded to 1 O. Broken bonds of the surface's own: 3."}, {"r²SCAN+rVV10_energy_above_this_one_eV_a_cell": 0.18, "added_atoms": "6 H bonded to 1 O; 3 Cl bonded to 2 In; 2 Cl bonded to 1 In; 1 Cl held by hydrogen bonds alone. Broken bonds of the surface's own: 4. New ones: 1."}, {"r²SCAN+rVV10_energy_above_this_one_eV_a_cell": 0.6, "added_atoms": "6 H bonded to 1 O; 5 Cl bonded to 1 In; 1 Cl held by hydrogen bonds alone. Broken bonds of the surface's own: 0."}]}, "structure": {"about": "Relaxed in r²SCAN+rVV10, in Cartesian Å, and without its 89 deepest atoms.", "cell": [[14.324, 0.0, 0.0], [-7.162, 12.405, 0.0], [0.0, 0.0, 30.0]], "added": ["Cl 7.57 6.44 13.11", "Cl 5.26 3.28 13.06", "H 9.75 6.20 12.85", "Cl 1.58 3.80 12.81", "H 0.10 5.62 12.69", "H 2.88 7.08 12.69", "Cl 1.50 8.82 12.58", "Cl -3.40 9.32 12.23", "Cl 1.84 12.16 12.22", "H 6.75 8.32 12.05", "H 7.01 2.12 11.92", "H 5.51 5.47 11.86"], "others": ["H 2.82 5.49 12.84", "H -3.46 7.29 12.81", "O -3.65 6.37 12.56", "H 0.38 7.17 12.48", "O 3.33 6.23 12.46", "H 5.49 11.31 12.29", "H -0.13 1.96 12.25", "O -0.21 6.41 12.23", "H 3.78 1.63 12.04", "O 5.45 11.44 11.33", "O -0.10 1.86 11.29", "O -5.49 11.49 11.20", "O 6.91 8.51 11.10", "O 3.62 1.71 11.08", "O 10.99 2.20 10.98", "O 7.09 2.14 10.94", "O 5.57 5.44 10.89", "O 9.07 4.89 10.71", "O -1.83 11.70 10.64", "O 3.92 8.24 10.61", "O -1.95 4.89 10.61", "In 7.55 6.32 10.60", "In 5.16 3.25 10.59", "In -5.49 9.52 10.51", "In 1.76 2.87 10.47", "In 10.91 0.18 10.40", "In 9.12 2.87 10.38", "In -3.55 6.16 10.33", "In 3.54 6.25 10.24", "In 0.13 12.31 10.23", "In -7.10 12.36 10.18", "In 2.05 9.10 10.11", "In -3.79 12.19 10.06", "In -1.82 9.64 10.06", "In -1.61 2.96 10.03", "In -0.32 6.05 10.02", "In 5.32 9.58 9.98", "O -1.89 7.56 9.79", "O 3.33 4.14 9.77", "O 9.14 7.55 9.77", "O 0.31 10.21 9.75", "O 1.56 6.95 9.74", "O 9.09 0.82 9.48", "O 3.51 10.72 9.45", "O 0.34 3.98 9.44", "O -3.84 10.12 9.33", "O 1.68 1.10 9.24", "O 12.71 0.87 9.22", "O 7.16 10.43 9.22"]}, "run_times": ["r²SCAN+rVV10 relaxation of the starting surface in our DFT code, with other functionals' single points (138 atoms): 1,488 s on 16 vCPUs (Intel Xeon).", "r²SCAN+rVV10 relaxations of a gas in our DFT code, with other functionals' single points, 3 runs (2 to 4 atoms): 104 to 800 s each on 8 vCPUs (AMD EPYC, Intel Xeon).", "relaxations with the treatment undone, on the learned potential PET-MAD-S (1.6): 70 s on 16 vCPUs (Intel Xeon).", "HSE06 single points in our DFT code, from r²SCAN+rVV10's states (138 atoms): 56 s on one H200.", "basin hopping on the learned potentials PET-MAD-XS and PET-MAD-S (1.6), 2 runs (150 atoms): 4,971 to 5,390 s each on 16 vCPUs (AMD EPYC, Intel Xeon).", "random changes to structures, with no calculation, 2 runs: 8 to 9 s each on 4 vCPUs (Intel Xeon).", "relaxations with a learned potential, and not DFT, 3 runs (150 atoms): 3 to 42 s each on one shared H100.", "r²SCAN+rVV10 relaxations of a coverage's candidates in our DFT code, with other functionals' single points, 2 runs (150 atoms): 797 to 7,318 s each on 16 vCPUs (AMD EPYC).", "r²SCAN+rVV10 relaxations of the surfaces that products leave behind, in our DFT code, with other functionals' single points (147 atoms): 5,677 s on 16 vCPUs (Intel Xeon).", "HSE06 single points in our DFT code, from r²SCAN+rVV10's states (150 atoms): 9,573 s on 32 vCPUs (AMD EPYC 9755)."]}